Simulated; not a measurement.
{"title": "K dissolved in MoP", "series": ["Guests in MoP, on the Mo site", "K in conducting borides, oxides and phosphides, on a metal's site"], "method": "Plane-wave PAW DFT in our DFT code, in a neutral periodic cell of the ideal crystal, of fixed size, at 0 K, with no zero-point energy or spin–orbit coupling. The learned potential PET-OMat-S 1.0 proposed starting structures, and gives none of the values. r²SCAN relaxed them with quicker settings: a 2×2×2 k-mesh, a smearing of 0.2 eV, coarser grids, larger cores for a host's late metals, and plane waves that fade out around 390 eV. r²SCAN's energies are single points at those structures, on a 5×5×5 mesh (interpolated from a coarser one) with that cutoff at 450 eV and a search for lower electronic and magnetic states, and are extrapolated from a smearing of 0.1 eV to none. PBEsol, RPBE and optB86b-vdW gave single points on the coarse mesh, with spin only where r²SCAN has moments and with those structures stretched to each one's own lattice, and take r²SCAN's correction for the mesh.", "definitions": "A solution energy is that of putting one guest atom in the crystal, and is positive where that costs energy. The guest comes from body-centred cubic K. A removed host atom goes to a reservoir at either of two limits. Each is where the host meets that pure element (body-centred cubic Mo; black P) or, if that comes first, where the other element's vacancies cost nothing. Each method has its own limits, which are named as in r²SCAN. These are outer bounds, which ignore antisites, the host's other compounds and any that the guest would form. A relaxation volume is by how much the defect would swell the crystal at a fixed shape (which the bulk modulus also assumes), from the cell's pressure. The strain energy is roughly what that swelling would take off the solution energy, and hasn't been taken off. A route's highest saddle includes the making of any vacancy, and so is its activation energy in equilibrium, along its easiest direction. Routes and sites that aren't listed aren't compared, and may be lower.", "known_errors": "These solution energies haven't been checked against measurements. In compounds, activation energies were on average 51% off the measured ones, and 9 of 10 were too high. That misses our mark for the values. In tests, a final mesh 1.6 times as dense moved 9 solution energies by 0.03 eV on average (0.9% of their size, and 0.06 eV at most). Cells of twice the size moved 15 solution energies by 0.05 eV on average (1.4% of their size, and 0.19 eV at most). VASP in our DFT code's place moved 9 solution energies by 0.01 eV on average (0.3% of their size, and 0.03 eV at most).", "doubts": ["Some of these results are doubtful; see the notes after them."], "host": {"name": "MoP", "structure": "WC type", "space_group": "P-6m2 (187)", "r²SCAN lattice constants, Å": [3.236, 3.236, 3.181], "r²SCAN bulk modulus, GPa": 233, "supercell": "128 sites, at least 12.73 Å from their images", "formation energy, eV per atom": {"r²SCAN": -0.71, "PBEsol": -0.76, "RPBE": -0.63, "optB86b-vdW": -0.69}, "r²SCAN mean Bader charges, e": {"Mo": 0.81, "P": -0.81}, "r²SCAN chemical potentials, in eV from the pure elements'": {"Mo-rich": {"Mo": 0.0, "P": -1.41}, "P-rich": {"Mo": -1.41, "P": 0.0}}}, "sites": {"on the Mo site": {"solution energy, eV": {"against pure Mo": {"r²SCAN": 5.31, "PBEsol": 5.41, "RPBE": 5.46, "optB86b-vdW": 5.0}, "Mo-rich": {"r²SCAN": 5.31, "PBEsol": 5.41, "RPBE": 5.46, "optB86b-vdW": 5.0}, "P-rich": {"r²SCAN": 3.9, "PBEsol": 3.89, "RPBE": 4.21, "optB86b-vdW": 3.62}}, "agreement": "r²SCAN, PBEsol, RPBE and optB86b-vdW put its value against pure Mo from 5.00 to 5.46 eV, a spread of 9% of r²SCAN's value.", "in r²SCAN": {"guest's nearest atoms' distances, Å": {"P": [2.63, 2.63, 2.63, 2.63, 2.63, 2.63], "Mo": [3.2, 3.2, 3.29, 3.29, 3.29, 3.29, 3.29, 3.29]}, "guest's Bader charge, e": 0.55, "guest's Bader volume, Å³": 12.4, "guest's moment, μB": 0.0, "relaxation volume, Å³": 14.7, "those distances in the perfect crystal, Å": {"P": [2.45, 2.45, 2.45, 2.45, 2.45, 2.45], "Mo": [3.18, 3.18]}, "guest's distance from the site, Å": 0.0, "largest move of a host atom, Å": 0.18, "strain energy of the fixed cell, eV": 0.09, "atoms around the guest (x y z from it, Å)": "P 0.00 1.98 -1.73; P -1.71 -0.99 1.73; P -1.71 -0.99 -1.73; P 0.00 1.98 1.73; P 1.72 -0.99 -1.73; P 1.72 -0.99 1.73; Mo 0.00 0.00 -3.20; Mo 0.00 0.00 3.20; Mo -3.29 -0.01 0.00; Mo -1.65 -2.84 0.00; Mo -1.63 2.85 0.00; Mo 1.64 2.85 0.00; Mo 1.66 -2.84 0.00; Mo 3.29 -0.01 0.00"}}}, "compared": {"Mo-rich": {"each route's highest saddle over the guest on its lowest site, eV": {"by Mo vacancies": {"r²SCAN": 5.86, "PBEsol": 6.07, "RPBE": 5.36, "optB86b-vdW": 5.73}}}, "P-rich": {"each route's highest saddle over the guest on its lowest site, eV": {"by Mo vacancies": {"r²SCAN": 4.44, "PBEsol": 4.54, "RPBE": 4.1, "optB86b-vdW": 4.36}}}}, "notes_on_the_results": {"doubts": ["The route by Mo vacancies has doubts, which its own record lists."]}, "run_times": ["r²SCAN relaxation of the perfect supercell, in our DFT code (128 atoms): 72 s on 16 vCPUs (AMD EPYC).", "r²SCAN single points at the full cutoff, on the fine mesh with a search for lower electronic states, and on the coarse mesh, in our DFT code (128 atoms): 1,116 s on 16 vCPUs (Intel Xeon).", "single points in PBEsol, RPBE, optB86b-vdW, in our DFT code (128 atoms): 131 s on 8 vCPUs (AMD EPYC).", "relaxations of a reference crystal or molecule in each functional, in our DFT code, 8 runs (1 to 8 atoms): 5 to 62 s each on 8 vCPUs (AMD EPYC).", "a search for single sites' forms with the learned potential PET-OMat-S 1.0, which only proposes structures (128 atoms): 53 s on 4 vCPUs (AMD EPYC).", "r²SCAN relaxations of one site, in our DFT code (128 atoms): 129 s on 8 vCPUs (AMD EPYC 9755).", "r²SCAN single points at the full cutoff, on the fine mesh with a search for lower electronic states, and on the coarse mesh, in our DFT code (128 atoms): 47 s on one H100.", "single points in PBEsol, RPBE, optB86b-vdW, in our DFT code (128 atoms): 15 s on one H100."]}